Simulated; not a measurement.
{"formula": "Rb2HfW3O12", "space_group": "R-3m", "property": "electric field gradients and quadrupole couplings", "method": {"name": "r²SCAN", "program": "dft", "known_error": "In our tests on 74 crystals, 83 quadrupole couplings of various elements lay typically 10% from the measured ones, and within 25% four times in five, though small ones can be far off."}, "notes": ["The gradients are for atoms at rest. Vzz is the tensor's principal value of largest size. A coupling is the size of eQVzz/h, for the isotope's tabulated quadrupole moment Q (Stone, IAEA, INDC(NDS)-0833, 2021). A site's number counts its element's sites in the structure's order.", "Spin–orbit coupling is left out, which can move the gradients at and beside Hf and W. In our tests it moved some heavy elements' by next to nothing, and Bi's in Bi₂Se₃ by over half.", "We haven't compared a gradient at W with measurement, so the known error doesn't cover it.", "The remaining notes are on the crystal's structure and ground state.", "The gap in r²SCAN is typically 20 to 30% too narrow, by our tests.", "With spin–orbit coupling a gap in r²SCAN is usually too narrow, so it needn't be nearer the real one than the gap without."], "structure": {"cell": {"a": 7.307, "c": 18.199}, "sites": [["Rb", "6c", 0, 0, 0.3686], ["Hf", "3a", 0, 0, 0], ["W", "9d", 0.5, 0, 0.5], ["O", "18h", 0.123, 0.877, 0.1841], ["O", "18h", 0.1324, 0.8676, 0.9337]], "relaxed_in": "r²SCAN", "starting_structure": "a calculated one from the Alexandria database"}, "values": {"sites": {"Rb": {"Vzz_1e21_V_per_m2": -0.076, "asymmetry": 0.0, "Vzz_axis": "along c", "isotope": "87Rb", "quadrupole_coupling_size_MHz": 0.244, "highest_NQR_line_MHz": 0.122}, "Hf": {"Vzz_1e21_V_per_m2": -3.59, "asymmetry": 0.0, "isotope": "177Hf", "quadrupole_coupling_size_MHz": 293, "highest_NQR_line_MHz": 62.7}, "W": {"Vzz_1e21_V_per_m2": -27.0, "asymmetry": 0.3}, "O1": {"Vzz_1e21_V_per_m2": -3.71, "asymmetry": 0.72, "isotope": "17O", "quadrupole_coupling_size_MHz": 2.3, "highest_NQR_line_MHz": 0.637}, "O2": {"Vzz_1e21_V_per_m2": -0.31, "asymmetry": 0.45, "isotope": "17O", "quadrupole_coupling_size_MHz": 0.193, "highest_NQR_line_MHz": 0.056}}}, "ground_state": {"method": "r²SCAN", "program": "dft", "energy_above_hull_meV_per_atom": 13, "magnetic_order": "none"}, "run_times": {"this_property": ["r²SCAN single point with electric field gradients (18 atoms, 5×5×5 k-mesh): 20 s on 4 vCPUs (Intel Xeon)."]}}